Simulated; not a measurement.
{"formula": "Sc9Sn3C2", "space_group": "P-3m1", "property": "Mössbauer parameters", "of": {"nucleus": "119Sn"}, "method": {"name": "r²SCAN", "program": "dft", "known_error": "In our tests its isomer shifts missed 27 measured ones by 0.12 mm/s on average, and its splittings were typically a quarter off, and too large for tin(II)."}, "notes": ["The parameters are for atoms at rest. Velocities are for the γ ray of 23.87 keV. The splitting has the sign of eQVzz, for the excited level's tabulated quadrupole moment Q of −132 mb (Stone, IAEA, INDC(NDS)-0833, 2021). A site's number counts its element's sites in the structure's order.", "The hyperfine field rests on the calculated magnetic order, leaves out its orbital and dipolar parts, and isn't given as a value. At Sb in Pd₂MnSb it was 15% too large (Phys. Rev. C 13, OSTI 7362589).", "The isomer shift is against CaSnO₃ or SnO₂, from the density at the nucleus by a straight line that is fitted to the measured shifts of 27 sites. How well it ranks similar crystals hasn't been tested.", "Spin–orbit coupling is left out, which can move the gradients at and beside Sn. In our tests it moved some heavy elements' by next to nothing, and Bi's in Bi₂Se₃ by over half.", "The gradients are those of the magnetic state, whose order, uneven filling of the orbitals or slight distortion can give a site a gradient or an asymmetry that the structure's symmetry forbids."], "caution": "The crystal's structure or ground state is in some doubt; see the notes after the results.", "structure": {"cell": {"a": 6.399, "c": 7.847}, "sites": [["Sc", "3e", 0.5, 0, 0], ["Sc", "6i", 0.1683, 0.8317, 0.3311], ["Sn", "1a", 0, 0, 0], ["Sn", "2d", "1/3", "2/3", 0.6646], ["C", "2d", "1/3", "2/3", 0.1663]], "relaxed_in": "r²SCAN", "starting_structure": "a calculated one from the Alexandria database"}, "values": {"sites": {"Sn1": {"isomer_shift_mm_per_s": 1.6, "quadrupole_splitting_mm_per_s": -0.1, "Vzz_1e21_V_per_m2": 1.26, "asymmetry": 0, "Vzz_axis": "along c", "contact_hyperfine_field_T": null}, "Sn2": {"isomer_shift_mm_per_s": 1.59, "quadrupole_splitting_mm_per_s": 0.05, "Vzz_1e21_V_per_m2": -0.55, "asymmetry": 0, "Vzz_axis": "along c", "contact_hyperfine_field_T": null}}, "mean_isomer_shift_mm_per_s": 1.59}, "ground_state": {"method": "r²SCAN", "program": "dft", "energy_above_hull_meV_per_atom": 25, "magnetic_order": "ferromagnetic"}, "notes_on_the_results": {"notes": ["At Sn1 the calculation gives a contact hyperfine field of −12.5 T, counted as positive along the crystal's net spin moment.", "At Sn2 the calculation gives a contact hyperfine field of −14.6 T, counted as positive along the crystal's net spin moment.", "By Löwdin's projections, Sn1's valence shell holds 1.41 s and 3.54 p electrons, of which the p orbital along the axis of Vzz holds 1.18 electrons, and the two across it 1.18 each on average; Sn2's valence shell holds 1.42 s and 3.54 p electrons, of which the p orbital along the axis of Vzz holds 1.18 electrons, and the two across it 1.18 each on average. These counts move charge from anions to cations, so they compare only between sites with like neighbours, and to about 0.03 electron. In our tests an imbalance of under 0.2 electron followed the gradient poorly. In a few test crystals an s electron was worth about +3.6 mm/s of shift, and a p electron −0.4.", "The remaining notes are on the crystal's structure and ground state.", "DFT often gives a metal weak moments that the real one lacks, so this one's may not be real."]}, "run_times": {"this_property": ["r²SCAN single point with electric field gradients, 2 runs (14 atoms, spin-polarised): 24 s (448 k-points) and 39 s (800 k-points) on 16 vCPUs (AMD EPYC).", "r²SCAN single point (14 atoms, 486 k-points, spin-polarised): 38 s on 16 vCPUs (AMD EPYC).", "Together these used 27 vCPU-minutes."]}}